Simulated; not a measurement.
{"formula": "ZnGa2Se3S", "space_group": "P1", "property": "electronic permittivity and Born charges", "method": {"name": "HSE06 perturbation theory, with the ions held, on the structure from r²SCAN", "program": "dft", "known_error": "In our tests of HSE06 on 19 crystals without moments, the electronic permittivity was typically 2% from the measured one, and at worst 35% too low."}, "notes": ["The indices and the reflectance, at normal incidence, hold well below the gap and above the vibrations, and the polarisability is by Clausius and Mossotti's relation. A single permittivity is a mean over directions, and the single index and the reflectance follow from the mean electronic permittivity. The principal indices are listed lowest first, and the birefringence is their spread.", "Tensors have x along a and y in the plane of a and b, and a Born tensor is that of the atom at its site's listed position, with a row for each direction of the field. An element's sites are numbered in the structure's order.", "The structure's stability wasn't tested in HSE06.", "The remaining notes are on the crystal's structure and ground state.", "The gap in r²SCAN is typically 20 to 30% too narrow, by our tests."], "values": {"electronic_permittivity": 6.14, "refractive_index": 2.48, "principal_refractive_indices": [2.465, 2.47, 2.498], "birefringence": 0.033, "reflectance_below_the_gap": 0.181, "electronic_polarisability_Å3_per_formula_unit": 24.7, "electronic_permittivity_tensor": [[6.1, 0, 0], [0, 6.09, 0.04], [0, 0.04, 6.23]], "born_charges_e": [{"site": "Zn", "mean": 2.08, "tensor": [[2.19, -0.35, -0.01], [0.32, 2.25, -0.02], [-0.04, -0.04, 1.82]]}, {"site": "Ga1", "mean": 2.66, "tensor": [[2.74, 0.53, 0.03], [-0.58, 2.67, 0.01], [0.06, 0.04, 2.58]]}, {"site": "Ga2", "mean": 2.65, "tensor": [[2.41, -0.2, 0], [0.22, 2.42, 0], [0.05, -0.03, 3.14]]}, {"site": "Se1", "mean": -1.75, "tensor": [[-1.84, -0.39, -0.43], [-0.38, -1.61, 0.3], [-0.46, 0.37, -1.79]]}, {"site": "Se2", "mean": -1.76, "tensor": [[-1.65, 0.4, -0.45], [0.41, -1.87, -0.5], [-0.39, -0.42, -1.76]]}, {"site": "Se3", "mean": -1.78, "tensor": [[-1.65, 0.42, 0.32], [0.41, -1.88, 0.54], [0.26, 0.41, -1.8]]}, {"site": "S", "mean": -2.12, "tensor": [[-2.19, -0.41, 0.55], [-0.39, -1.98, -0.33], [0.51, -0.33, -2.18]]}]}, "structure": {"cell": {"a": 5.497, "b": 5.516, "c": 6.636, "alpha": 114.56, "beta": 113.7, "gamma": 90.62}, "sites": [["Zn", "1a", 0, 0, 0], ["Ga", "1a", 0.5117, 0.5116, 0.0023], ["Ga", "1a", 0.7547, 0.2665, 0.51], ["Se", "1a", 0.1374, 0.1189, 0.7362], ["Se", "1a", 0.3802, 0.8766, 0.2702], ["Se", "1a", 0.8995, 0.4077, 0.2699], ["S", "1a", 0.6274, 0.6269, 0.7513]], "relaxed_in": "r²SCAN", "starting_structure": "a calculated one from the Open Quantum Materials Database"}, "ground_state": {"method": "r²SCAN", "program": "dft", "energy_above_hull_meV_per_atom": 4, "magnetic_order": "none"}, "run_times": {"this_property": ["HSE06 single point (7 atoms, 36 k-points): 17 s on 16 vCPUs (AMD EPYC).", "HSE06 DFPT permittivity and Born charges with their ground state (7 atoms, 36 k-points, further k-points of its own for the field's response): 6.3 min on 16 vCPUs (AMD EPYC).", "Together these used 1.8 vCPU-hours."]}}